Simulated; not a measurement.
{"formula": "TaV2Mo8", "space_group": "C2/m", "property": "Bader charges", "method": {"name": "r²SCAN, with Bader's analysis of the density", "program": "our DFT code", "known_error": "In our tests on over 100 crystals, our DFT code's and VASP's mean charges of an element differed by 0.01 e in the median, and by about 0.3 e at most, in perchlorates, where our DFT code's match a calculation with all the electrons."}, "notes": ["A Bader charge is not an oxidation state: in a salt it's usually smaller, and in an alloy it also counts how the atoms share the space.", "Our own script averages the atoms' charges, and gives any maximum of the density on a bond between two like atoms of a non-metal or metalloid to those atoms.", "Electrons between the atoms, as in an electride, count as an atom's unless the density has a maximum there.", "The values leave out spin–orbit coupling."], "structure": {"cell": {"a": 12.93, "b": 4.421, "c": 6.838, "beta": 120.09}, "sites": [["Ta", "2a", 0, 0, 0], ["V", "4i", 0.091, 0, 0.4586], ["Mo", "4i", 0.1812, 0, 0.904], ["Mo", "4i", 0.2725, 0, 0.3644], ["Mo", "4i", 0.3608, 0, 0.8123], ["Mo", "4i", 0.4559, 0, 0.2771]], "relaxed_in": "r²SCAN", "starting_structure": "a calculated one from the Alexandria database"}, "values": {"mean_charges_e": {"Ta": 0.45, "V": 0.67, "Mo": -0.22}, "mean_basin_volumes_Å3": {"Ta": 15.4, "V": 11.1, "Mo": 16.4}}, "ground_state": {"method": "r²SCAN", "program": "our DFT code", "energy_above_hull_meV_per_atom": 27, "magnetic_order": "none"}, "run_times": {"this_property": ["Our DFT code, r²SCAN single point with Bader charges (11 atoms, 576 k-points): 26 s on 16 vCPUs (AMD EPYC)."]}}